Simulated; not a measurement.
{"series": "Exchange of hydroxide, oxide or water for C₆H₆O, to give Si(IV) with 1 × phenolate, at a net charge of q", "what_changes": "the net charge q, by protons", "about": "These values are gathered from the members' own records, and the series may have further members that aren't given here. A pair of members is compared in the methods that have both. The methods disagree on it if two put it in opposite orders, each by more than any stated margin, and it's otherwise too close to tell if one is within that margin. Signs are counted likewise. A percentage is null where the mean size is within the margin. Agreement between methods doesn't show that they're right.", "quantities": [{"quantity": "log₁₀ K of exchange, with 12 outer waters", "methods_and_checks": ["Single points in def2-TZVPD and SMD water, with any CCSD(T) in a local approximation (DLPNO) and near its basis limit, on B3LYP-D4's structures and vibrations of the lowest forms that a learned potential proposed, at 25 °C. Any CCSD(T) has ωB97M-V's outer waters. All methods share their arrangements, which scatter by about 6 kJ/mol a solute, so small differences between members may be chance. We found too few measured constants of this sort to check it. As a rough guide, this is the check of our binding constants. Against 553 binding constants that were measured, or follow from measured constants, ωB97M-V's values with 12 outer waters were 2.5 powers of ten off on average (50% of their mean size), with a mean error of +1.8."], "members": [{"member": "q = 0", "note": "[Si(OH)₄] + C₆H₆O ⇌ [Si(C₆H₅O)(OH)₃] + H₂O.", "ωB97M-V": -2.1, "PBE0-D3(BJ)": -2.4, "r²SCAN-D4": -2.7, "CCSD(T)": -1.9}, {"member": "q = −1", "note": "[SiO(OH)₃]⁻ + C₆H₆O ⇌ [SiO(C₆H₅O)(OH)₂]⁻ + H₂O.", "ωB97M-V": -1.6, "PBE0-D3(BJ)": -1.7, "r²SCAN-D4": -1.7, "CCSD(T)": -1.3}, {"member": "q = −2", "note": "[SiO₂(OH)₂]²⁻ + C₆H₆O ⇌ [SiO₂(C₆H₅O)(OH)]²⁻ + H₂O.", "ωB97M-V": -1.9, "PBE0-D3(BJ)": -2.8, "r²SCAN-D4": -3.1, "CCSD(T)": -1.7}], "agreement": {"margin": 0.5, "all methods": {"on_each_member's_sign": {"agree": 3, "disagree": 0}, "on_each_pair's_order": {"agree": 0, "disagree": 0, "too_close_to_tell": 3}}, "PBE0-D3(BJ) against ωB97M-V": {"on_each_member's_sign": {"agree": 3, "disagree": 0}, "on_each_pair's_order": {"agree": 0, "disagree": 0, "too_close_to_tell": 3}, "mean_difference": -0.433, "mean_absolute_difference_as_percent_of_the_mean_size": 23.2, "mean_absolute_difference_in_changes_between_members_as_percent_of_their_mean_size": null}, "r²SCAN-D4 against ωB97M-V": {"on_each_member's_sign": {"agree": 3, "disagree": 0}, "on_each_pair's_order": {"agree": 0, "disagree": 0, "too_close_to_tell": 3}, "mean_difference": -0.633, "mean_absolute_difference_as_percent_of_the_mean_size": 33.9, "mean_absolute_difference_in_changes_between_members_as_percent_of_their_mean_size": null}, "CCSD(T) against ωB97M-V": {"on_each_member's_sign": {"agree": 3, "disagree": 0}, "on_each_pair's_order": {"agree": 0, "disagree": 0, "too_close_to_tell": 3}, "mean_difference": 0.233, "mean_absolute_difference_as_percent_of_the_mean_size": 12.5, "mean_absolute_difference_in_changes_between_members_as_percent_of_their_mean_size": null}}}, {"quantity": "log₁₀ K of exchange, with no outer waters", "methods_and_checks": ["Single points in def2-TZVPD and SMD water, with any CCSD(T) in a local approximation (DLPNO) and near its basis limit, on B3LYP-D4's structures and vibrations of the lowest forms that a learned potential proposed, at 25 °C. Each species' form was chosen by ωB97M-V, allowing for outer waters, and so needn't be its lowest without them, or in another method. We found too few measured constants of this sort to check it. As a rough guide, this is the check of our binding constants. Against 553 binding constants that were measured, or follow from measured constants, ωB97M-V's values with no outer waters were 9.3 powers of ten off on average (185% of their mean size), with a mean error of +9.3."], "members": [{"member": "q = 0", "note": "[Si(OH)₄] + C₆H₆O ⇌ [Si(C₆H₅O)(OH)₃] + H₂O.", "ωB97M-V": -3.7, "PBE0-D3(BJ)": -3.8, "r²SCAN-D4": -4.0, "LC-ωPBE-D3(BJ)": -3.5, "CCSD(T)": -3.5}, {"member": "q = −1", "note": "[SiO(OH)₃]⁻ + C₆H₆O ⇌ [SiO(C₆H₅O)(OH)₂]⁻ + H₂O.", "ωB97M-V": -2.7, "PBE0-D3(BJ)": -2.8, "r²SCAN-D4": -2.8, "LC-ωPBE-D3(BJ)": -2.6, "CCSD(T)": -2.5}, {"member": "q = −2", "note": "[SiO₂(OH)₂]²⁻ + C₆H₆O ⇌ [SiO₂(C₆H₅O)(OH)]²⁻ + H₂O.", "ωB97M-V": -1.2, "PBE0-D3(BJ)": -1.2, "r²SCAN-D4": -0.9, "LC-ωPBE-D3(BJ)": -1.2, "CCSD(T)": -1.0}], "agreement": {"margin": 0.5, "all methods": {"on_each_member's_sign": {"agree": 3, "disagree": 0}, "on_each_pair's_order": {"agree": 3, "disagree": 0}}, "PBE0-D3(BJ) against ωB97M-V": {"on_each_member's_sign": {"agree": 3, "disagree": 0}, "on_each_pair's_order": {"agree": 3, "disagree": 0}, "mean_difference": -0.0667, "mean_absolute_difference_as_percent_of_the_mean_size": 2.6, "mean_absolute_difference_in_changes_between_members_as_percent_of_their_mean_size": 4.0}, "r²SCAN-D4 against ωB97M-V": {"on_each_member's_sign": {"agree": 3, "disagree": 0}, "on_each_pair's_order": {"agree": 3, "disagree": 0}, "mean_difference": -0.0333, "mean_absolute_difference_as_percent_of_the_mean_size": 9.2, "mean_absolute_difference_in_changes_between_members_as_percent_of_their_mean_size": 24.0}, "LC-ωPBE-D3(BJ) against ωB97M-V": {"on_each_member's_sign": {"agree": 3, "disagree": 0}, "on_each_pair's_order": {"agree": 3, "disagree": 0}, "mean_difference": 0.1, "mean_absolute_difference_as_percent_of_the_mean_size": 3.9, "mean_absolute_difference_in_changes_between_members_as_percent_of_their_mean_size": 8.0}, "CCSD(T) against ωB97M-V": {"on_each_member's_sign": {"agree": 3, "disagree": 0}, "on_each_pair's_order": {"agree": 3, "disagree": 0}, "mean_difference": 0.2, "mean_absolute_difference_as_percent_of_the_mean_size": 7.9, "mean_absolute_difference_in_changes_between_members_as_percent_of_their_mean_size": 0.0}}}, {"quantity": "the product's shortest bond from the centre to that ligand, in Å", "methods_and_checks": ["B3LYP-D4 in C-PCM water, with no outer waters. Each species' form was chosen by ωB97M-V, allowing for outer waters, and so needn't be its lowest without them, or in another method."], "members": [{"member": "q = 0", "note": "In [Si(C₆H₅O)(OH)₃].", "B3LYP-D4": 1.641}, {"member": "q = −1", "note": "In [SiO(C₆H₅O)(OH)₂]⁻.", "B3LYP-D4": 1.691}, {"member": "q = −2", "note": "In [SiO₂(C₆H₅O)(OH)]²⁻.", "B3LYP-D4": 1.74}]}]}